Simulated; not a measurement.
{"formula": "UFe6Ga6", "space_group": "Immm", "property": "orbital make-up of the electronic states", "method": {"name": "r²SCAN, with Löwdin's projections of the states", "program": "our DFT code", "known_error": "In our tests on 61 crystals, our DFT code and VASP agreed within 0.05 eV on a centre and 1 point on a share nine times in ten, but another choice of orbitals often changes a share by 10 to 60% of itself, and typically moves a centre by 0.1 eV, or by 0.3 for an early metal's d and 0.7 for a metal's p."}, "notes": ["Our DFT code projects the states on free atoms' orbitals, made orthogonal by Löwdin's method, and our own script averages over energy, so counts and shares are approximate.", "A shell's centre is the mean energy of the middle 80% of its filled states, over all its element's atoms, and its marks are the means around their 10% and 90% points. Its count includes its share of the bonds, so a formally empty shell has one too.", "Energies are from the Fermi level, and states are counted down to −12 eV, or −17 for U 6d, Ga 4s and Ga 4p. A shell may have gaps between its marks, so its centre is a mean and needn't be a level. Weight in a distant band can pull a mark far out, and the centre too.", "In reality the 5f states of U are much changed by spin–orbit coupling and by correlation, which are left out, so their figures are only a rough guide.", "Densities of states are of both spins, and are converged to about 5%, except beside narrow peaks and in dips. Those at the Fermi level are averaged over about 0.1 eV, so beside a steep edge they take in its tail.", "The rest of the states lies in shells that aren't named, such as most elements' outer s, or in no orbital, as between the atoms. Most metals' empty p shells aren't projected on, so their neighbours' counts and shares take in part of that weight.", "The d shell of U is wide enough to take in part of the neighbours' states, so its weight in the filled states and at the Fermi level can be too high.", "The remaining notes are on the crystal's structure and ground state.", "r²SCAN puts the magnetic metals Cr, Fe and Co too low in energy beside many of their compounds, so one that has been made can seem unstable, most of all where that element is among its competing phases.", "A partly filled 5f shell has several states in r²SCAN, and a calculation can end in one that is up to 0.1 eV per atom above the lowest, with another gap and another ranking of the magnetic orders. In our tests, r²SCAN's volumes for metals with moments on uranium ran from 4% too small to 7% too large.", "DFT can miss strong correlation in the 5f bands of uranium, so the real states at the Fermi level may be quite different.", "r²SCAN can give a metal moments that are too large, or that the real one lacks, and can choose the wrong order."], "caution": "The crystal's structure or ground state is in some doubt; see the notes after the results.", "values": {"filled_shells": {"U 6d": {"electrons_per_atom": 3.3, "centre_eV": -3.08, "lower_mark_eV": -7.2, "upper_mark_eV": -0.7}, "U 5f": {"electrons_per_atom": 2.9, "centre_eV": -0.73, "lower_mark_eV": -2.3, "upper_mark_eV": -0.2}, "Fe 3d": {"electrons_per_atom": 6.7, "centre_eV": -2.56, "lower_mark_eV": -4.4, "upper_mark_eV": -0.8}, "Ga 4s": {"electrons_per_atom": 1.1, "centre_eV": -6.6, "lower_mark_eV": -9.9, "upper_mark_eV": -2.3}, "Ga 4p": {"electrons_per_atom": 2.3, "centre_eV": -3.57, "lower_mark_eV": -8.1, "upper_mark_eV": -0.8}}, "states_at_the_fermi_level_per_eV_per_atom": 0.62, "mean_states_per_eV_per_atom_in_ranges_from_the_fermi_level": {"−1.5 to 0 eV": 0.86, "−0.3 to 0 eV": 0.63, "0 to 0.3 eV": 0.55, "0 to 1.5 eV": 0.71}, "shares_at_the_fermi_level_percent": {"Fe 3d": 49, "Ga 4p": 22, "U 5f": 17, "U 6d": 6, "Ga 4s": 2, "the rest": 4}, "states_at_the_fermi_level_per_eV_per_atom_of_its_element": {"U 6d": 0.46, "U 5f": 1.41, "Fe 3d": 0.66, "Ga 4s": 0.032, "Ga 4p": 0.29}}, "structure": {"cell": {"a": 4.982, "b": 8.57, "c": 8.726}, "sites": [["U", "2a", 0, 0, 0], ["Fe", "4h", 0, 0.2686, 0.5], ["Fe", "8k", 0.25, 0.25, 0.25], ["Ga", "4g", 0, 0.3405, 0], ["Ga", "4i", 0, 0, 0.3505], ["Ga", "4j", 0.5, 0, 0.1995]], "relaxed_in": "r²SCAN", "starting_structure": "a calculated one from the Materials Project"}, "ground_state": {"method": "r²SCAN", "program": "our DFT code", "energy_above_hull_meV_per_atom": 23, "magnetic_order": "ferrimagnetic"}, "notes_on_the_results": {"notes": ["Within 1.5 eV of the Fermi level the density of states, per eV and atom and averaged over about 0.1 eV, is highest (1.19) at the upper end of that range. Within 1.5 eV of the Fermi level it is lowest (0.52) at +0.15 eV.", "The remaining notes are on the crystal's structure and ground state.", "The ground state's moments on uranium are the spins alone, without the orbital moments that spin–orbit coupling brings. The real moments on uranium, and their order, may be quite different, and in many such metals they vanish."]}, "run_times": {"this_property": ["Our DFT code, r²SCAN single point with density of states (13 atoms, 8×8×8 k-mesh, 15×15×15 k-mesh for the density of states, spin-polarised): 2.6 min on 16 vCPUs (AMD EPYC)."]}}